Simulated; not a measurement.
{"title": "Selective deposition: WCl₅ [tungsten pentachloride] on a layer of the inhibitor SiMe₃(NMe₂) [(dimethylamino)trimethylsilane] on amorphous Al₂O₃ with 7.2 OH per nm²", "layer": {"each_molecule_binds_by": "SiMe₃(NMe₂) + H* → SiC₃H₉* + C₂H₇N", "molecules_in_the_full_cell": 3, "molecules_per_nm2": 2.7, "note": "The layer is taken as given here, whether or not it would form and last at a process's temperature."}, "notation": "A star marks what is bound to the surface, and an inhibitor's group is written as its formula in square brackets.", "series": [{"series": "Selective deposition: WCl₅ [tungsten pentachloride] on a layer of SiMe₃(NMe₂) [(dimethylamino)trimethylsilane] on each surface", "what_changes": "the surface"}, {"series": "Selective deposition: each precursor on a layer of SiMe₃(NMe₂) [(dimethylamino)trimethylsilane] on amorphous Al₂O₃ with 7.2 OH per nm²", "what_changes": "the precursor"}, {"series": "Selective deposition: WCl₅ [tungsten pentachloride] on a layer of each inhibitor on amorphous Al₂O₃ with 7.2 OH per nm²", "what_changes": "the inhibitor"}], "method": {"slab": "The slab was cut from a glass that the learned potential PET-MAD-S 1.6 quenched from the melt, and that r²SCAN+rVV10 relaxed to zero stress. Its lower part is held, and carries three split water molecules. That potential placed the water, and annealed the slab, and r²SCAN+rVV10 then chose among several forms. Learned potentials proposed the layer's packing. For this record DFT relaxed all but the 52 held atoms of the slab's 147 (Al₃₆Si₃C₉H₃₈O₆₁), in a periodic cell of 10.36 by 10.70 Å at 90° (1.11 nm²) that is 30 Å high. Those atoms and that height are the full layer's.", "dft": "Plane-wave PAW DFT, with a cutoff of 540 eV (around which the plane waves fade out), the Γ point alone, Gaussian smearing of 0.01 eV and a dipole correction. Each gas is one molecule in a box, at the same cutoff. Structures were converged on r²SCAN+rVV10's own forces, to 0.05 eV/Å, or at worst 0.1, unless a doubt says otherwise, by our optimiser, in which a learned potential only chooses the next point. Each energy is then a single point with a search for lower electronic states, magnetic ones included. The values in HSE06-D3(BJ), optB88-vdW and rev-vdW-DF2 are such single points on r²SCAN+rVV10's structures, and not those methods' own minima or saddles.", "search": "The structures were proposed by the potential PET-MAD (PET-MAD-S 1.6, learned from r²SCAN without spin), with D3(BJ) added. For binding, the whole precursor was dropped on the layer from up to 32 starts, and the lowest were briefly annealed with the layer. A reaction's own start counts as bound too, unless the potential's way in to it has a hump that would hinder it. A lower start behind such a hump is noted, or listed as a reaction if it binds by over 1.8 eV. Each search's energies count from the lowest, in DFT, of a few forms of the layer alone, among them any lower one that it had itself made. These reactions were searched, unless a note says otherwise: the sort that is fastest on the clean face and up to two others, at the roomiest places that the layer leaves, and the likeliest of a few sorts of attack on the inhibitor. For each, the precursor was lowered into the layer from up to 32 starts, held with its bonds half made, and annealed. The lowest structures were climbed to saddles, or scanned along those bonds. Where the top was low, the precursor was also drawn back out by stages, to look for a higher point on its way in. DFT then converged the best path's top and its products, but didn't follow the path between them. A saddle has a negative curvature in DFT along the reacting bonds, and may have soft unstable motions besides. Where none was reached, the top is a structure that springs held, without the springs' energy, which can lie above or below the true saddle. Where the way in has a top too, the values are for the one whose free energy at 500 K is estimated to be higher, and each rate takes whichever is higher by its own method and temperature. A second learned potential also annealed some of the best structures, and its structure is used where DFT found that clearly lower. A lower pose or path, or another reaction altogether, may exist.", "states": "All of these are r²SCAN+rVV10's, unless a key names another method. An atom's number is its place in the cell, and a bonded neighbour is any atom within about 1.3 times the sum of the covalent radii, which at a saddle can be a mere contact. Energies count from the surface before the step, with any arriving gas far away. Atoms' moments are Hirshfeld's. A slab's gap and edges are those of the whole thin slab at its k-points, surface states and underside included, so they aren't the material's own. The dipole is the whole cell's, and is positive where its positive end is on top. The room above a site is the mean distance to the inhibitors' nearest heavy atom from points 1.5, 3 and 4.5 Å above it, each counted up to 6 Å. Positions are those of the precursor and the atoms that hold it, with the vacuum along +z.", "rates": "Rates are by transition-state theory, from each named method's energies on r²SCAN+rVV10's structures, with a value for each temperature. The spread is the range of the methods' logarithms. rev-vdW-DF2 and optB88-vdW are close kin, so their agreement shows little. Gases are ideal, with their translation, rigid rotation, symmetry number and spin. Calculated vibrations are r²SCAN+rVV10's harmonic ones, of the whole molecule and of the surface's light atoms that it engages. A small imaginary one counts as real, and any under 50 cm⁻¹ is raised to that. Vibrations from the clean face are r²SCAN+rVV10's harmonic ones for the same sort of state without the inhibitor, so they leave out any entropy that crowding takes. Estimated vibrations come from a rule of ours, which turns a gas's rigid motions into soft vibrations and is fitted to calculated ones, so their prefactors are only typical ones. On 919 calculated states, most of them outside that fit, it misses the free energy's thermal part by 12% on average (about 13-fold in a rate at 280 °C), and by far more with bulky ligands, so it's shifted to match a like calculated state where there is one. Every site is taken to cover 0.2 nm², to match the calculated one, to ignore its neighbours and to trap each molecule that strikes it while it's empty. Desorption follows from that by detailed balance. “At once” marks a constant over kT/h, about 10¹³ s⁻¹, where this theory fails and no spread is given. A reaction's rate is how fast an unreacted site is converted for good, if that were its only reaction. A product can fall back until its by-product leaves, or until a further step uses it up, which is assumed to take a second. Only the time that a site spends unreacted is counted, so a rate can exceed that step's. The rate includes the wait for a molecule, so it can't exceed the collisions, and methods that all reach that limit may still differ on the barrier. Tunnelling, other conformers and a weakly bound molecule's free gliding are left out, so the spread isn't the whole error. These are single steps on an ideal face, and not rates of growth."}, "known_errors": ["This method's transition states missed our check against measurements: r²SCAN+rVV10 put 18 of 19, mostly of small molecules on silicon and metals, lower against the gas than experiments do, and was off by 0.38 eV on average (76% of their mean size, or 3.7 decades in a rate at 250 °C), and rev-vdW-DF2 by 0.30 eV (59%). A second check judged r²SCAN+rVV10's mean errors by pass marks that we fixed beforehand. Its measurements are mostly of small molecules, and its desorptions mostly of weakly bound ones, near 200 K. The 55 free-energy barriers to desorption from metals were 22% off, mostly too high, which passes, but is no better than guessing one value for all (rev-vdW-DF2 was 30% off, mostly too low, and misses). Without Au and Ag r²SCAN+rVV10's error is 32%, which would miss. The 31 on bare oxides and graphite were 18% off, which passes (rev-vdW-DF2 was 29% off, and misses). The 20 prefactors of desorption were 1.5 decades off, mostly too high, which only just passes, but is no better than guessing one value for all. The 16 free-energy barriers to a first reaction on metals were 26% off, mostly too low, which misses (rev-vdW-DF2 was 26% off, mostly too low, and misses). The 14 free-energy barriers to a layer's decomposition on metals were 51% off, mostly too high, which misses, and is no better than guessing one value for all (rev-vdW-DF2 was 50% off, and misses). The worst was four times too high, in a perfect layer that left its fragments no free site, and 3 more layers gave no value. The 10 chances that a precursor reacts at a collision were 4.2 decades off, too high in 8, which misses, and is no better than guessing one value for all (rev-vdW-DF2 was 4.0 decades off, too high in 8, and misses). About half of those references are our estimates from the dose that saturates a face, whereas the calculation is for its best site. The 12 chances that H₂ or CH₄ reacts at a collision with a metal were 1.6 decades off, too high in 12, which passes (rev-vdW-DF2 was 1.0 decades off, too high in 10, and passes). The 43 full layers' densities were 27% off, which misses. On metals the outcome was right for 42 of 43 molecules that react on heating, and 18 of 27 that leave whole, which misses. Another 5 of its slowest cases hadn't ended. No rate was checked for a precursor of Mo, Ru or Hf, on a native oxide, or for any precursor on a layer.", "The layer is one packing in a small periodic cell, on an ideal slab, and a missing molecule repeats in every cell. A real layer has a range of gaps, and boundaries and dirt, and can spread aside to make room. A co-reactant can also change it, as by hydrolysing a silane's remaining ligands. So these numbers don't say whether a real film grows. No barrier in a layer has been checked against a measurement.", "Forty cases on layers were searched again, from another seed and with twice the effort. In r²SCAN+rVV10, 76 bound states moved by 0.06 eV on average (5% of the binding), and three were lower by 0.2 to 0.9 eV. 126 reactions' tops moved by 0.15 eV (13% of their mean distance from the gas's level): 12 were lower by 0.2 to 1.3 eV, and 14 higher by 0.2 to 1.0. So the fastest rate at 250 °C moved over a hundredfold on 17 of 75 faces. Both searches share their potentials and their rules for sites, and can miss the same path.", "Outside the rates, energies are electronic ones, extrapolated to no smearing, with no zero-point, thermal or entropy terms and no spin–orbit coupling. They hold for this slab and coverage, and the slab's size wasn't varied for this case.", "These are calculated steps on ideal slabs, and no forecast of whether or where a film grows, even where the methods agree. A rule that we built on such steps called 22 of 50 published cases of selective deposition rightly (44%), where always saying “no selectivity” gets 25.", "The Al₂O₃ slab isn't in its lowest form. The values here count from the slab as it was prepared, unless they say otherwise."], "doubts": ["This is one patch of 1.1 nm² of one glass, whose sites differ from each other and from other patches'."], "on_the_full_layer": {"doubts": ["Some of these results are doubtful; see the notes after them."], "the_layer_alone": {"room_above_the_roomiest_site_Å": 3.3, "gap_eV": {"r²SCAN+rVV10": 4.08, "HSE06-D3(BJ)": 4.98}, "band_edges_from_the_vacuum_eV": {"r²SCAN+rVV10": {"highest_filled": -6.45, "lowest_empty": -2.37}, "HSE06-D3(BJ)": {"highest_filled": -7.12, "lowest_empty": -2.15}}, "dipole_e_Å": -0.4}, "binding": {"value": {"quantity": "adsorption energy of the whole precursor, which is negative where it binds", "eV": {"r²SCAN+rVV10": -0.68, "HSE06-D3(BJ)": -0.87, "optB88-vdW": -0.88, "rev-vdW-DF2": -0.57}, "agreement": "The slab's 4 methods with dispersion agree on the sign, and span 0.31 eV, or 46% of r²SCAN+rVV10's value."}, "held_by": "hydrogen bonding of its Cl to the face's H", "shortest_distances_Å": {"its Cl to the face's H": 2.43}, "height_of_its_W_above_the_undisturbed_layer's_highest_heavy_atom_Å": 0.5, "bader_charge_of_the_bound_molecule_e": -0.01}, "reactions": [{"sort": "exchange of its Cl with the face's O–H", "equation": "O–H* + WCl₅ → O–WCl₄* + HCl"}, {"sort": "an attack across the Si–O bond that anchors the inhibitor", "equation": "O–[C₃H₉Si]* + WCl₅ → O–WCl₄* + [C₃H₉Si]Cl", "outcome": "DFT converged a saddle, which in the learned potential leads from the whole precursor to the products. On the way in between the inhibitors, the potential found no hump that lay above both its own top of the reaction and a level 1.1 eV under the gas.", "values": [{"quantity": "energy of the saddle, from the layer and the gas apart", "eV": {"r²SCAN+rVV10": 0.6, "HSE06-D3(BJ)": 0.41, "optB88-vdW": 0.46, "rev-vdW-DF2": 0.72}, "agreement": "The slab's 4 methods with dispersion agree on the sign, and span 0.31 eV, or 52% of r²SCAN+rVV10's value."}, {"quantity": "barrier, from the bound precursor to the saddle", "eV": {"r²SCAN+rVV10": 1.28, "HSE06-D3(BJ)": 1.28, "optB88-vdW": 1.34, "rev-vdW-DF2": 1.29}, "agreement": "The slab's 4 methods with dispersion span 0.06 eV, or 5% of r²SCAN+rVV10's value."}, {"quantity": "reaction energy with all the products on the surface, from the layer and the gas apart", "eV": {"r²SCAN+rVV10": -1.02, "HSE06-D3(BJ)": -1.27, "optB88-vdW": -1.09, "rev-vdW-DF2": -0.79}, "agreement": "The slab's 4 methods with dispersion agree on the sign, and span 0.48 eV, or 47% of r²SCAN+rVV10's value."}, {"quantity": "reaction energy with its last product in the gas, from the layer and the gas apart", "eV": {"r²SCAN+rVV10": -0.74, "HSE06-D3(BJ)": -0.94, "optB88-vdW": -0.6, "rev-vdW-DF2": -0.61}, "agreement": "The slab's 4 methods with dispersion agree on the sign, and span 0.34 eV, or 46% of r²SCAN+rVV10's value."}], "states": [{"state": "the reaction's top", "energy_eV": 0.6, "lengths_Å": {"Si109–Cl149": 2.46, "W148–O105": 1.91, "Si109–O105": 2.25, "W148–Cl149": 2.41}, "height_of_its_W_above_the_undisturbed_layer's_highest_heavy_atom_Å": -0.8, "bonded_neighbours_Å": {"O105": "W148 1.91, Al75 1.98, Si109 2.25", "Si109": "C118 1.86, C110 1.86, C114 1.88, O105 2.25, Cl149 2.46", "W148": "O105 1.91, Cl152 2.30, Cl153 2.31, Cl151 2.32, Cl149 2.41, Cl150 2.42", "Cl149": "W148 2.41, Si109 2.46"}, "bader_charges_e": {"O105": -1.31, "Si109": 2.85, "W148": 2.41, "Cl149": -0.6}, "moments_muB": {"cell": 1.0, "W148": 0.76}, "gap_eV": {"r²SCAN+rVV10": 0.78, "HSE06-D3(BJ)": 1.82}, "dipole_e_Å": -0.7}, {"state": "the products on the surface", "energy_eV": -1.02, "lengths_Å": {"Si109–Cl149": 2.17, "W148–O105": 1.78, "Si109–O105": 3.88, "W148–Cl149": 2.7}, "height_of_its_W_above_the_undisturbed_layer's_highest_heavy_atom_Å": -0.9, "bonded_neighbours_Å": {"O105": "W148 1.78, Al75 1.85", "Si109": "C118 1.84, C110 1.85, C114 1.86, Cl149 2.17", "W148": "O105 1.78, Cl152 2.30, Cl151 2.30, Cl153 2.32, Cl150 2.46, Cl149 2.70", "Cl149": "Si109 2.17, W148 2.70"}, "bader_charges_e": {"O105": -1.17, "Si109": 2.92, "W148": 2.42, "Cl149": -0.73}, "moments_muB": {"cell": 1.0, "W148": 0.77}, "gap_eV": {"r²SCAN+rVV10": 1.53, "HSE06-D3(BJ)": 2.6}, "dipole_e_Å": -0.61}, {"state": "the surface without what leaves", "energy_eV": -0.74, "lengths_Å": {"W148–O105": 1.75}, "height_of_its_W_above_the_undisturbed_layer's_highest_heavy_atom_Å": -0.9, "bonded_neighbours_Å": {"O105": "W148 1.75, Al75 1.84", "W148": "O105 1.75, Cl152 2.27, Cl150 2.27, Cl153 2.32, Cl151 2.39"}, "bader_charges_e": {"O105": -1.16, "W148": 2.4}, "moments_muB": {"cell": 1.0, "W148": 0.75}, "gap_eV": {"r²SCAN+rVV10": 1.35, "HSE06-D3(BJ)": 2.45}, "dipole_e_Å": -0.92}]}], "not_searched": ["The clean face's reaction WCl₅ → WCl₄* + Cl* wasn't searched here."], "rates": {"celsius": [250, 400, 550], "gas_pressure_Pa": 10, "log10_collisions_with_a_site_per_second": [4.1, 4.0, 4.0], "the_whole_molecule": {"vibrations": "estimated", "entropy_of_adsorption_J_per_mol_K_at_400_C_and_1_bar": -170, "desorption": {"log10_prefactor_per_second_at_400_C": 16.7, "arrhenius_activation_energy_eV_at_400_C": {"r²SCAN+rVV10": 0.53, "optB88-vdW": 0.73, "HSE06-D3(BJ)": 0.72}, "log10_rate_constant_per_second": {"r²SCAN+rVV10": [11.5, 12.7, "at once"], "rev-vdW-DF2": [12.6, "at once", "at once"], "optB88-vdW": [9.6, 11.2, 12.2], "HSE06-D3(BJ)": [9.7, 11.2, 12.2], "spread": [3.0, null, null]}}, "log10_share_of_sites_taken_if_it_did_not_react": {"r²SCAN+rVV10": [-7.4, -8.6, -9.4], "rev-vdW-DF2": [-8.5, -9.5, -10.1], "optB88-vdW": [-5.5, -7.1, -8.2], "HSE06-D3(BJ)": [-5.6, -7.2, -8.2], "spread": [3.0, 2.4, 1.9]}}, "reactions": [{"equation": "O–H* + WCl₅ → O–WCl₄* + HCl"}, {"equation": "O–[C₃H₉Si]* + WCl₅ → O–WCl₄* + [C₃H₉Si]Cl, where the inhibitor's group is in square brackets", "vibrations": "calculated and estimated", "over_its_transition_state_from_the_bound_molecule": {"log10_prefactor_per_second_at_400_C": 11.1, "log10_rate_constant_per_second": {"r²SCAN+rVV10": [-1.1, 1.6, 3.3], "rev-vdW-DF2": [-1.2, 1.6, 3.3], "optB88-vdW": [-1.7, 1.1, 3.0], "HSE06-D3(BJ)": [-1.1, 1.6, 3.3], "spread": [0.6, 0.5, 0.3]}}, "log10_rate_per_site_per_second_if_it_were_the_only_reaction": {"r²SCAN+rVV10": [-8.5, -7.0, -6.1], "rev-vdW-DF2": [-9.7, -7.9, -6.8], "optB88-vdW": [-7.2, -6.0, -5.2], "HSE06-D3(BJ)": [-6.7, -5.6, -4.9], "spread": [3.0, 2.3, 1.9]}}]}, "notes_on_the_results": {"doubts": ["D3's coefficients for W switch near these structures, by a step of about 0.09 eV for each such atom, so HSE06-D3(BJ)'s values are less sure."]}}, "on_the_layer_with_one_molecule_missing": {"doubts": ["Some of these results are doubtful; see the notes after them."], "the_layer_alone": {"room_above_the_roomiest_site_Å": 4.3, "gap_eV": {"r²SCAN+rVV10": 4.16, "HSE06-D3(BJ)": 5.06}, "band_edges_from_the_vacuum_eV": {"r²SCAN+rVV10": {"highest_filled": -6.48, "lowest_empty": -2.32}, "HSE06-D3(BJ)": {"highest_filled": -7.15, "lowest_empty": -2.1}}, "dipole_e_Å": -0.36}, "binding": {"value": {"quantity": "adsorption energy of the whole precursor, which is negative where it binds", "eV": {"r²SCAN+rVV10": -1.6, "HSE06-D3(BJ)": -1.77, "optB88-vdW": -1.69, "rev-vdW-DF2": -1.36}, "agreement": "The slab's 4 methods with dispersion agree on the sign, and span 0.41 eV, or 26% of r²SCAN+rVV10's value."}, "held_by": "bonding of its W to the face's O and hydrogen bonding of its Cl to the face's H", "shortest_distances_Å": {"its Cl to the face's H": 2.12, "its W to the face's O": 2.1}, "height_of_its_W_above_the_undisturbed_layer's_highest_heavy_atom_Å": -1.2, "bader_charge_of_the_bound_molecule_e": -0.17}, "reactions": [{"sort": "exchange of its Cl with the face's O–H", "equation": "O–H* + WCl₅ → O–WCl₄* + HCl", "outcome": "DFT converged a saddle. On the way in between the inhibitors, the potential found no hump that lay above both its own top of the reaction and a level 1.1 eV under the gas.", "doubts": ["Some of these results are doubtful; see the notes after them."], "values": [{"quantity": "energy of the saddle, from the layer and the gas apart", "eV": {"r²SCAN+rVV10": -1.27, "HSE06-D3(BJ)": -1.53, "optB88-vdW": -1.51, "rev-vdW-DF2": -1.19}, "agreement": "The slab's 4 methods with dispersion agree on the sign, and span 0.34 eV, or 27% of r²SCAN+rVV10's value."}, {"quantity": "barrier, from the bound precursor to the saddle", "eV": {"r²SCAN+rVV10": 0.33, "HSE06-D3(BJ)": 0.24, "optB88-vdW": 0.18, "rev-vdW-DF2": 0.17}, "agreement": "The slab's 4 methods with dispersion span 0.16 eV, or 48% of r²SCAN+rVV10's value."}, {"quantity": "that top less the same reaction's on the clean face, each from its own reactants apart, in its own cell and at its own best site, which needn't be the same one", "eV": {"r²SCAN+rVV10": 0.14, "HSE06-D3(BJ)": 0.01, "optB88-vdW": -0.1, "rev-vdW-DF2": 0.01}, "agreement": "The slab's 4 methods with dispersion disagree on the sign, and span 0.24 eV, or 171% of r²SCAN+rVV10's value."}, {"quantity": "reaction energy with all the products on the surface, from the layer and the gas apart", "eV": {"r²SCAN+rVV10": -1.97, "HSE06-D3(BJ)": -2.27, "optB88-vdW": -2.11, "rev-vdW-DF2": -1.76}, "agreement": "The slab's 4 methods with dispersion agree on the sign, and span 0.51 eV, or 26% of r²SCAN+rVV10's value."}, {"quantity": "reaction energy with its last product in the gas, from the layer and the gas apart", "eV": {"r²SCAN+rVV10": -1.47, "HSE06-D3(BJ)": -1.79, "optB88-vdW": -1.59, "rev-vdW-DF2": -1.32}, "agreement": "The slab's 4 methods with dispersion agree on the sign, and span 0.47 eV, or 32% of r²SCAN+rVV10's value."}], "states": [{"state": "the reaction's top", "energy_eV": -1.27, "lengths_Å": {"H108–Cl138": 1.37, "W136–O107": 1.73, "O107–H108": 1.55, "W136–Cl138": 3.81}, "height_of_its_W_above_the_undisturbed_layer's_highest_heavy_atom_Å": -0.7, "other_changes_among_the_surface's_own_bonds": "Al73–O107 parted", "bonded_neighbours_Å": {"O107": "W136 1.73", "H108": "Cl138 1.37", "W136": "O107 1.73, Cl140 2.26, Cl141 2.28, Cl139 2.32, Cl137 2.46", "Cl138": "H108 1.37, Al89 2.51"}, "bader_charges_e": {"O107": -0.96, "H108": 0.45, "W136": 2.37, "Cl138": -0.5}, "moments_muB": {"cell": 1.0, "W136": 0.76}, "gap_eV": {"r²SCAN+rVV10": 1.61, "HSE06-D3(BJ)": 2.7}, "dipole_e_Å": -1.24}, {"state": "the products on the surface", "energy_eV": -1.97, "lengths_Å": {"H108–Cl138": 1.32, "W136–O107": 1.74, "O107–H108": 4.27, "W136–Cl138": 4.66}, "height_of_its_W_above_the_undisturbed_layer's_highest_heavy_atom_Å": -1.6, "bonded_neighbours_Å": {"O107": "W136 1.74, Al73 1.95", "H108": "Cl138 1.32", "W136": "O107 1.74, Cl140 2.25, Cl141 2.27, Cl139 2.36, Cl137 2.37", "Cl138": "H108 1.32, Al89 2.77"}, "bader_charges_e": {"O107": -1.11, "H108": 0.37, "W136": 2.39, "Cl138": -0.41}, "moments_muB": {"cell": 1.0, "W136": 0.75}, "gap_eV": {"r²SCAN+rVV10": 1.53, "HSE06-D3(BJ)": 2.63}, "dipole_e_Å": -0.74}, {"state": "the surface without what leaves", "energy_eV": -1.47, "lengths_Å": {"W136–O107": 1.74}, "height_of_its_W_above_the_undisturbed_layer's_highest_heavy_atom_Å": -1.6, "bonded_neighbours_Å": {"O107": "W136 1.74, Al73 1.95", "W136": "O107 1.74, Cl140 2.27, Cl141 2.28, Cl139 2.30, Cl137 2.41"}, "bader_charges_e": {"O107": -1.12, "W136": 2.39}, "moments_muB": {"cell": 1.0, "W136": 0.75}, "gap_eV": {"r²SCAN+rVV10": 1.48, "HSE06-D3(BJ)": 2.57}, "dipole_e_Å": -0.9}], "positions_Å": {"the reaction's top": "Al89 7.66 5.64 15.33; O107 4.58 7.54 17.63; H108 5.71 6.46 17.56; W136 4.63 8.41 19.12; Cl137 5.01 10.52 17.92; Cl138 6.76 5.60 17.67; Cl139 4.25 6.56 20.47; Cl140 6.67 8.63 20.05; Cl141 2.79 9.40 20.05"}, "notes_on_the_results": {"doubts": ["Its saddle wasn't followed down to the reactants and the products.", "Its saddle is so flat that the precursor's and the reacting atoms' vibrations show no unstable mode, so it may be only a shoulder."]}}, {"sort": "an attack across the Si–O bond that anchors the inhibitor", "equation": "O–[C₃H₉Si]* + WCl₅ → O–WCl₄* + [C₃H₉Si]Cl", "outcome": "DFT converged a saddle, which in the learned potential leads from the whole precursor to the products. On the way in between the inhibitors, the potential found no hump that lay above both its own top of the reaction and a level 1.1 eV under the gas.", "values": [{"quantity": "energy of the saddle, from the layer and the gas apart", "eV": {"r²SCAN+rVV10": 0.01, "HSE06-D3(BJ)": -0.21, "optB88-vdW": -0.17, "rev-vdW-DF2": 0.11}, "agreement": "The slab's 4 methods with dispersion disagree on the sign, and span 0.32 eV."}, {"quantity": "barrier, from the bound precursor to the saddle", "eV": {"r²SCAN+rVV10": 1.61, "HSE06-D3(BJ)": 1.57, "optB88-vdW": 1.52, "rev-vdW-DF2": 1.47}, "agreement": "The slab's 4 methods with dispersion span 0.14 eV, or 9% of r²SCAN+rVV10's value."}, {"quantity": "reaction energy with all the products on the surface, from the layer and the gas apart", "eV": {"r²SCAN+rVV10": -1.65, "HSE06-D3(BJ)": -2.02, "optB88-vdW": -1.76, "rev-vdW-DF2": -1.45}, "agreement": "The slab's 4 methods with dispersion agree on the sign, and span 0.57 eV, or 35% of r²SCAN+rVV10's value."}, {"quantity": "reaction energy with its last product in the gas, from the layer and the gas apart", "eV": {"r²SCAN+rVV10": -1.22, "HSE06-D3(BJ)": -1.48, "optB88-vdW": -1.15, "rev-vdW-DF2": -1.11}, "agreement": "The slab's 4 methods with dispersion agree on the sign, and span 0.37 eV, or 30% of r²SCAN+rVV10's value."}], "notes": ["HSE06-D3(BJ)'s values are less sure, since the program warned of the reaction's top (dispersion reference change)."], "states": [{"state": "the reaction's top", "energy_eV": 0.01, "lengths_Å": {"Si110–Cl137": 2.66, "W136–O105": 1.89, "Si110–O105": 2.22, "W136–Cl137": 2.42}, "height_of_its_W_above_the_undisturbed_layer's_highest_heavy_atom_Å": -1.6, "bonded_neighbours_Å": {"O105": "W136 1.89, Al75 1.91, Si110 2.22", "Si110": "C115 1.85, C119 1.86, C111 1.87, O105 2.22, Cl137 2.66", "W136": "O105 1.89, Cl138 2.31, Cl141 2.32, Cl139 2.32, Cl140 2.36, Cl137 2.42", "Cl137": "W136 2.42, Si110 2.66"}, "bader_charges_e": {"O105": -1.33, "Si110": 2.85, "W136": 2.42, "Cl137": -0.6}, "moments_muB": {"cell": 1.0, "W136": 0.75}, "gap_eV": {"r²SCAN+rVV10": 0.92, "HSE06-D3(BJ)": 1.97}, "dipole_e_Å": -0.51}, {"state": "the products on the surface", "energy_eV": -1.65, "lengths_Å": {"Si110–Cl137": 2.1, "W136–O105": 1.75, "Si110–O105": 4.14, "W136–Cl137": 3.93}, "height_of_its_W_above_the_undisturbed_layer's_highest_heavy_atom_Å": -1.7, "bonded_neighbours_Å": {"O105": "W136 1.75, Al75 1.83", "Si110": "C111 1.86, C115 1.86, C119 1.86, Cl137 2.10", "W136": "O105 1.75, Cl141 2.28, Cl139 2.30, Cl138 2.32, Cl140 2.36", "Cl137": "Si110 2.10"}, "bader_charges_e": {"O105": -1.15, "Si110": 2.95, "W136": 2.4, "Cl137": -0.8}, "moments_muB": {"cell": 1.0, "W136": 0.75}, "gap_eV": {"r²SCAN+rVV10": 1.51, "HSE06-D3(BJ)": 2.61}, "dipole_e_Å": -0.62}, {"state": "the surface without what leaves", "energy_eV": -1.22, "lengths_Å": {"W136–O105": 1.74}, "height_of_its_W_above_the_undisturbed_layer's_highest_heavy_atom_Å": -1.6, "bonded_neighbours_Å": {"O105": "W136 1.74, Al75 1.83", "W136": "O105 1.74, Cl138 2.28, Cl140 2.30, Cl141 2.31, Cl139 2.38"}, "bader_charges_e": {"O105": -1.14, "W136": 2.41}, "moments_muB": {"cell": 1.0, "W136": 0.75}, "gap_eV": {"r²SCAN+rVV10": 1.44, "HSE06-D3(BJ)": 2.55}, "dipole_e_Å": -0.76}]}], "not_searched": ["The clean face's reaction WCl₅ → WCl₄* + Cl* wasn't searched here."], "rates": {"celsius": [250, 400, 550], "gas_pressure_Pa": 10, "log10_collisions_with_a_site_per_second": [4.1, 4.0, 4.0], "the_whole_molecule": {"vibrations": "estimated", "entropy_of_adsorption_J_per_mol_K_at_400_C_and_1_bar": -191, "desorption": {"log10_prefactor_per_second_at_400_C": 17.8, "arrhenius_activation_energy_eV_at_400_C": {"r²SCAN+rVV10": 1.59, "rev-vdW-DF2": 1.35, "optB88-vdW": 1.68, "HSE06-D3(BJ)": 1.77}, "log10_rate_constant_per_second": {"r²SCAN+rVV10": [2.5, 5.9, 8.1], "rev-vdW-DF2": [4.8, 7.7, 9.5], "optB88-vdW": [1.6, 5.2, 7.5], "HSE06-D3(BJ)": [0.8, 4.6, 7.0], "spread": [4.0, 3.1, 2.5]}}, "log10_share_of_sites_taken_if_it_did_not_react": {"r²SCAN+rVV10": [0.0, -1.9, -4.1], "rev-vdW-DF2": [-0.8, -3.7, -5.5], "optB88-vdW": [0.0, -1.2, -3.5], "HSE06-D3(BJ)": [0.0, -0.7, -3.0], "spread": [0.8, 3.0, 2.5]}}, "reactions": [{"equation": "O–H* + WCl₅ → O–WCl₄* + HCl", "vibrations": "from the clean face and estimated", "over_its_transition_state_from_the_bound_molecule": {"log10_prefactor_per_second_at_400_C": 13.2, "arrhenius_activation_energy_eV_at_400_C": {"r²SCAN+rVV10": 0.33, "rev-vdW-DF2": 0.17, "optB88-vdW": 0.19, "HSE06-D3(BJ)": 0.25}, "log10_rate_constant_per_second": {"r²SCAN+rVV10": [10.1, 10.7, 11.2], "rev-vdW-DF2": [11.6, 12.0, 12.2], "optB88-vdW": [11.4, 11.8, 12.1], "HSE06-D3(BJ)": [10.9, 11.4, 11.7], "spread": [1.5, 1.3, 1.0]}}, "log10_reverse_rate_constant_per_second": {"r²SCAN+rVV10": [6.1, 7.5, 8.3], "rev-vdW-DF2": [7.3, 8.4, 9.1], "optB88-vdW": [7.0, 8.1, 8.9], "HSE06-D3(BJ)": [5.7, 7.1, 8.1], "spread": [1.6, 1.3, 1.0]}, "desorption_of_its_by_product": {"log10_prefactor_per_second_at_400_C": 15.1, "arrhenius_activation_energy_eV_at_400_C": {"r²SCAN+rVV10": 0.4, "rev-vdW-DF2": 0.35, "optB88-vdW": 0.43, "HSE06-D3(BJ)": 0.39}, "log10_rate_constant_per_second": {"r²SCAN+rVV10": [11.3, 12.2, 12.7], "rev-vdW-DF2": [11.7, 12.5, 13.0], "optB88-vdW": [11.0, 11.9, 12.5], "HSE06-D3(BJ)": [11.4, 12.2, 12.7], "spread": [0.7, 0.6, 0.5]}}, "log10_chance_that_a_colliding_molecule_reacts_before_it_leaves": {"r²SCAN+rVV10": [0.0, 0.0, 0.0], "rev-vdW-DF2": [0.0, 0.0, 0.0], "optB88-vdW": [0.0, 0.0, 0.0], "HSE06-D3(BJ)": [0.0, 0.0, 0.0], "spread": [0.0, 0.0, 0.0]}, "log10_rate_per_site_per_second_if_it_were_the_only_reaction": {"r²SCAN+rVV10": [4.1, 4.0, 4.0], "rev-vdW-DF2": [4.1, 4.0, 4.0], "optB88-vdW": [4.1, 4.0, 4.0], "HSE06-D3(BJ)": [4.1, 4.0, 4.0], "spread": [0.0, 0.0, 0.0]}}, {"equation": "O–[C₃H₉Si]* + WCl₅ → O–WCl₄* + [C₃H₉Si]Cl, where the inhibitor's group is in square brackets", "vibrations": "estimated", "over_its_transition_state_from_the_bound_molecule": {"log10_prefactor_per_second_at_400_C": 13.2, "log10_rate_constant_per_second": {"r²SCAN+rVV10": [-2.8, 0.7, 3.0], "rev-vdW-DF2": [-1.5, 1.8, 3.9], "optB88-vdW": [-1.9, 1.4, 3.6], "HSE06-D3(BJ)": [-2.4, 1.1, 3.3], "spread": [1.3, 1.1, 0.9]}}, "log10_rate_per_site_per_second_if_it_were_the_only_reaction": {"r²SCAN+rVV10": [-2.8, -1.1, -1.0], "rev-vdW-DF2": [-2.3, -1.9, -1.7], "optB88-vdW": [-1.9, 0.2, 0.1], "HSE06-D3(BJ)": [-2.4, 0.4, 0.3], "spread": [0.9, 2.3, 2.0]}}]}, "notes_on_the_results": {"doubts": ["D3's coefficients for W switch near these structures, by a step of about 0.08 eV for each such atom, so HSE06-D3(BJ)'s values are less sure."]}}, "run_times": ["annealing of the layer with the learned potential PET-MAD and D3(BJ), 2 runs (135 to 147 atoms): 353 to 649 s each on 16 vCPUs (AMD EPYC, Intel Xeon).", "search for the precursor's poses on the layer with the learned potential PET-MAD and D3(BJ), 2 runs (141 to 153 atoms): 831 to 988 s each on 16 vCPUs (Intel Xeon).", "search for the precursor's reaction in the layer with the learned potential PET-MAD and D3(BJ), 4 runs (141 to 153 atoms): 1,915 to 2,777 s each on 16 vCPUs (AMD EPYC, Intel Xeon).", "r²SCAN+rVV10 relaxation of a molecule in the DFT code, with the learned potential PET-MAD choosing the steps, 4 runs (2 to 14 atoms): 15 to 269 s each on 8 vCPUs (AMD EPYC, Intel Xeon).", "r²SCAN+rVV10 single point of a molecule in the DFT code, with a search for lower electronic states, 4 runs (2 to 14 atoms): 16 to 50 s each on 8 vCPUs (AMD EPYC, Intel Xeon).", "r²SCAN+rVV10 relaxation, with the learned potential PET-MAD choosing the steps, 20 runs (127 to 153 atoms): 26 to 725 s each on 16 vCPUs (AMD EPYC, Intel Xeon).", "anneals by molecular dynamics, and relaxations with a learned potential, and not DFT, 6 runs (141 to 153 atoms): 109 to 300 s each on one shared H100.", "r²SCAN+rVV10 single point, with a search for lower electronic states, 16 runs (127 to 153 atoms): 55 to 311 s each on 16 vCPUs (AMD EPYC, Intel Xeon).", "r²SCAN+rVV10 search for a saddle in the DFT code, with the learned potential PET-MAD choosing the steps, 4 runs (141 to 153 atoms): 582 to 3,009 s each on 16 vCPUs (Intel Xeon).", "rev-vdW-DF2 single point, with a search for lower electronic states, 2 runs (135 to 147 atoms): 52 to 55 s each on 16 vCPUs (AMD EPYC).", "optB88-vdW single point, with a search for lower electronic states, 2 runs (135 to 147 atoms): 37 to 46 s each on 16 vCPUs (AMD EPYC).", "HSE06-D3(BJ) single point, with a search for lower electronic states, 2 runs (135 to 147 atoms): 12 to 17 s each on one H200.", "rev-vdW-DF2 single point of a molecule in the DFT code, with a search for lower electronic states, 4 runs (2 to 14 atoms): 15 to 85 s each on 8 vCPUs (AMD EPYC, Intel Xeon).", "optB88-vdW single point of a molecule in the DFT code, with a search for lower electronic states, 4 runs (2 to 14 atoms): 11 to 86 s each on 8 vCPUs (AMD EPYC, Intel Xeon).", "HSE06-D3(BJ) single point of a molecule in the DFT code, with a search for lower electronic states (6 atoms): 82 s on 16 vCPUs (AMD EPYC).", "HSE06-D3(BJ) single point of a molecule in the DFT code, with a search for lower electronic states, 3 runs (2 to 14 atoms): 14 to 116 s each on 8 vCPUs (AMD EPYC, Intel Xeon).", "rev-vdW-DF2 single points on 7 structures in the DFT code, with a search for lower electronic states, 2 runs (141 to 153 atoms): 496 to 1,361 s each on 16 vCPUs (AMD EPYC, Intel Xeon).", "optB88-vdW single points on 7 structures in the DFT code, with a search for lower electronic states, 2 runs (141 to 153 atoms): 432 to 464 s each on 16 vCPUs (AMD EPYC).", "HSE06-D3(BJ) single points on 7 structures in the DFT code, with a search for lower electronic states, 2 runs (141 to 153 atoms): 2,085 to 5,143 s each on 16 vCPUs (AMD EPYC, Intel Xeon).", "r²SCAN+rVV10 force constants by finite differences in the DFT code, 4 runs (135 to 153 atoms): 298 to 1,264 s each on 16 vCPUs (AMD EPYC, Intel Xeon).", "r²SCAN+rVV10 force constants by finite differences in the DFT code (6 atoms): 351 s on 8 vCPUs (AMD EPYC)."]}